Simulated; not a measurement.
{"formula": "Pu3Br3Cl5", "space_group": "P-62m", "property": "magnetic ground state among collinear orders", "method": {"name": "r²SCAN+rVV10", "program": "dft", "known_error": "On compounds of Ce, Yb and the actinides in our tests, it told rightly whether a magnet has a net moment or is an antiferromagnet in 29 of 41, and gave moments to 30 of 43 that have no magnetic order."}, "notes": ["The moments are spins alone, and a site's is that within a sphere whose radius is about 0.4 of its atom's shortest bond.", "The values with spin–orbit coupling rest on a further run, with no atom moved and the spins started along c. All the others leave it out. A small change in an actinide's spin doesn't show that the coupling matters little.", "A partly filled 5f shell has several states in r²SCAN, and a calculation can end in one that is up to 0.1 eV per atom above the lowest, with another gap and another ranking of the magnetic orders. In our tests, r²SCAN's volumes for metals with moments on plutonium ran from 6% too small to 10% too large. In our tests, r²SCAN put plutonium's dihalides, Pu₂Cl₅ and Pu₂Br₅ 50 to 150 meV per atom below mixtures of the metal and the trihalide. That is doubtful, since a study of the phase diagram of Pu and PuCl₃ found no lower chloride (Los Alamos report LADC-5728).", "The moments on plutonium are the spins alone, without the orbital moment, which opposes the spin and is usually as large or larger. The real moments on plutonium, and their order, may be quite different, and in many such metals they vanish. With five 5f electrons plutonium's real moment is about 1 μB at most, and with six it is zero, so a larger spin here doesn't mean a larger real moment.", "r²SCAN puts the filled 5f levels of plutonium too high and the empty ones too low, so the real gap may be much wider than r²SCAN's, as it was by 1.5 to 2 eV in our tests of three dioxides."], "caution": "Some of these results are doubtful; see the notes after them.", "structure": {"cell": {"a": 8.726, "c": 5.719}, "sites": [["Pu", "3f", 0.3617, 0, 0], ["Br", "3g", 0.3922, 0, 0.5], ["Cl", "2c", "1/3", "2/3", 0], ["Cl", "3f", 0.7375, 0, 0]], "relaxed_in": "r²SCAN+rVV10", "starting_structure": "a calculated one from the Alexandria database"}, "values": {"magnetic_order": "antiferromagnetic", "kind_of_order_is_decided_in_this_method": true, "net_moment_μB_per_formula_unit": 0.0, "site_moments_μB": {"Pu": [5.01, -5.01]}, "with_spin_orbit": {"sizes_of_spin_moments_μB": {"Pu": 4.86}}, "without_it_on_the_same_k_points": {"sizes_of_spin_moments_μB": {"Pu": 5.01}}, "list_of_orders": [{"order": "the ground state's order (spins opposed in none of the Pu–Pu pairs at 4.83 Å, none at 5.48 Å and all at 5.72 Å)", "energy_meV_per_magnetic_atom": -5.3}, {"order": "spins opposed in 2/3 of the Pu–Pu pairs at 4.83 Å, none at 5.48 Å and all at 5.72 Å", "energy_meV_per_magnetic_atom": -2.1}, {"order": "parallel spins", "energy_meV_per_magnetic_atom": 0}, {"order": "spins opposed in 1/3 of the Pu–Pu pairs at 4.83 Å, 2/3 at 5.48 Å and none at 5.72 Å", "energy_meV_per_magnetic_atom": 2.9}]}, "ground_state": {"method": "r²SCAN+rVV10", "program": "dft", "energy_above_hull_meV_per_atom": 93}, "notes_on_the_results": {"notes": ["By their coarse meshes of k-points, the list's energies can be several meV off.", "Spins are parallel out to 5.47 Å, and opposed in all of the Pu–Pu pairs at 5.72 Å and in all at 7.49 Å. The spins form alternating (001) layers, 5.7 Å apart. The pairs that Br or Cl bridges at over 140° are Pu–Cl–Pu at 5.47 Å (151°), all parallel; and Pu–Br–Pu at 5.72 Å (169°), all opposed.", "This is the lowest state found from nine collinear starts. The list's distances and energies, per Pu, are from rougher runs with fewer k-points, on the structure relaxed from parallel spins. With the two compared states relaxed and with the full k-points, this state lies 7.4 meV per Pu below parallel spins. The list leaves out further states, from +3.8 up."]}}